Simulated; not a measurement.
{"material": "amorphous SiO₂/largely crystalline HfO₂ with an oxide layer of 75% Sm and 25% Zr", "family": "dipole layers between amorphous silica and largely crystalline hafnia", "design": {"dopant": "Zr", "codopant": "Sm", "share": 75}, "added_cations_1e14_per_cm2": {"Sm": 5.44, "Zr": 1.81}, "method": "Learned potentials made this structure. NEP89 quenched the two films, and PET-MAD relaxed them, and then, with every mass set to 25 u, melted the middle of the stack at 5000 K, held it at 3200 K for 4.5 ps, cooled it to 1400 K in 9 ps and then to 100 K, and relaxed it. r²SCAN in our DFT code at 500 eV (PAW, Γ point, dipole correction) then relaxed it for up to 12 steps, towards 0.12 eV/Å. Atoms tagged 0 stayed where the potentials put them, and those tagged 2 moved as one body. The undoped stacks' and crystalline oxides' values were calculated beforehand in our DFT code, with the same PAW files. A threshold shift is the vacuum step of a blank, which is the same stack with a layer of HfO₂, less this stack's. The learned potential is poor for open 4f shells, so it melted Y in place of Sm, and only the DFT relaxation tells the two apart. There Sm is trivalent, with its 4f electrons held in the core, so their levels are left out of the gap.", "check_against_measurements": "This method missed its check: for six elements, differences between mean shifts were 0.32 V off, where 0.25 was allowed and predicting no change gives 0.44. That supports a large change's direction, and not its size. The other quantities are unchecked. No measured shift was compared for Sm. No measured shift was compared for Zr.", "limits": "There is no silicon channel, gate metal or fixed charge, and the layer was put at the interface by hand. The potentials have no explicit long-range electrostatics. PET-MAD's energies favour large dipoles more than r²SCAN's do, so it probably exaggerates differences between layers. The slab's free faces can set its gap. The melt's height is fixed by an assumed volume for each oxide, which the added thickness mostly repeats.", "note": "This is one small glass. Its step scatters from glass to glass by 0.6 to 1.2 V, depending on the layer, so only the mean of many is a prediction. A state's shares are as our DFT code divides it among the atoms, and another division would give other shares.", "caution": "Some of these results are doubtful; see the notes after them.", "zero_of_the_shifts": "The blank only adds HfO₂ to HfO₂, which should shift nothing, yet its vacuum step lies 0.26 ± 0.05 V from that of the stack with no layer, for an unknown cause. So the zero of these shifts is unsure by about that much, and those from the blank were mostly more negative than the measured ones.", "threshold_shift_of_all_cells_V": {"mean": -0.406, "standard_error": 0.067, "cells": 128, "mean_from_the_stack_with_no_layer": -0.142}, "r2SCAN": {"vacuum_step_hafnia_less_silica_eV": -1.318, "slab_gap_eV": 3.645, "highest_filled_state_shares": {"Si": 0.0, "O": 0.95, "Hf": 0.01, "Sm": 0.04, "Zr": 0.01}, "lowest_empty_state_shares": {"Si": 0.0, "O": 0.4, "Hf": 0.6, "Sm": 0.0, "Zr": 0.0}, "threshold_shift_V": -0.21, "largest_force_left_eV_per_angstrom": 0.102, "dopants": {"Sm": {"effective_coordination_number": 5.33, "oxygen_bond_angstrom": 2.324, "share_of_its_oxygens_on_Si": 0.25, "share_of_its_oxygens_on_Hf": 0.67}, "Zr": {"effective_coordination_number": 5.54, "oxygen_bond_angstrom": 2.074, "share_of_its_oxygens_on_Si": 0.18, "share_of_its_oxygens_on_Hf": 0.73}}, "Si_O_Si_bridges": 45, "oxygens_on_one_Si": 6, "O_O_bonds": 0}, "structure_from_the_learned_potentials": {"cell_angstrom": [10.5, 10.5, 29.0], "elements": "Si O O O O O O O O O Si O Si O O Si Si Si O O O O Si O O O O O Si O O Si O O O Si Si O O O O O O O O Si O Si O O Si Si Si O Si Si Si Si O O Si O O Si O O O Si O O Si O O O Hf Hf Hf O O Hf Hf O O O O Hf O O O Hf O O Hf O O O Hf O O Hf Hf Hf O Hf O O O O Hf O Hf O O O Hf Hf O O O O Hf O Hf O Hf O O O O Hf O O O O O O O Hf O O O O Hf Hf Sm O Sm O O Sm O O Sm O Sm O O Sm O Zr O Zr O O O", "tags": "101111111000101100001001001001001111110001001000101111111000110011000111211211111111222211121212121221211221222221112122212122121222112111211222111111111111111111111", "positions_angstrom": [[9.669, 4.189, 11.907], [1.604, 3.578, 8.44], [8.856, 1.589, 9.612], [0.046, 3.666, 10.627], [6.728, 6.388, 11.707], [8.169, 9.594, 9.491], [7.538, 0.519, 11.641], [4.935, 5.064, 10.651], [5.728, 9.422, 10.426], [5.848, 6.997, 8.803], [1.526, 3.075, 6.907], [8.261, 9.441, 5.176], [8.676, 1.666, 11.232], [1.726, 1.472, 6.841], [9.28, 5.804, 11.75], [1.5, 8.279, 13.363], [8.939, 3.014, 5.822], [4.393, 4.19, 6.849], [9.164, 0.213, 7.299], [5.529, 4.785, 5.79], [4.364, 1.111, 10.371], [5.599, 0.946, 6.004], [9.341, 0.075, 5.681], [0.533, 9.427, 12.639], [7.541, 5.536, 7.36], [2.897, 3.779, 6.243], [4.178, 2.007, 12.914], [0.413, 10.182, 5.419], [8.28, 0.438, 8.619], [2.061, 7.368, 12.134], [4.138, 5.215, 8.082], [7.196, 8.347, 5.808], [1.835, 5.378, 10.398], [8.089, 8.417, 11.716], [0.6, 10.324, 10.068], [0.745, 0.202, 11.65], [1.545, 9.278, 9.264], [5.993, 4.217, 12.984], [1.435, 9.415, 7.659], [3.192, 10.084, 5.771], [8.231, 4.339, 5.118], [10.036, 1.195, 11.974], [5.116, 2.912, 7.544], [6.744, 0.899, 8.334], [8.348, 6.798, 9.58], [7.1, 5.345, 5.8], [7.702, 2.66, 6.845], [7.386, 6.855, 8.304], [3.01, 9.533, 9.901], [7.171, 6.848, 5.12], [1.538, 3.854, 10.041], [4.659, 6.037, 9.381], [3.396, 1.74, 11.54], [8.373, 3.167, 11.743], [4.473, 10.164, 9.642], [8.144, 6.789, 11.183], [7.29, 9.614, 10.844], [1.708, 10.411, 6.403], [7.702, 8.119, 7.337], [9.097, 1.572, 5.03], [5.466, 5.497, 12.175], [4.542, 6.422, 13.099], [4.488, 10.1, 8.0], [6.295, 1.896, 7.142], [1.103, 7.788, 9.699], [2.208, 0.727, 12.007], [5.653, 8.899, 5.826], [4.717, 10.113, 6.391], [10.487, 3.394, 6.333], [2.631, 2.971, 10.821], [2.148, 6.915, 10.593], [3.598, 7.114, 9.914], [4.673, 5.897, 23.97], [8.851, 5.776, 19.754], [2.653, 3.925, 16.397], [6.112, 9.4, 22.443], [7.575, 6.996, 16.443], [1.481, 2.323, 16.324], [8.82, 2.594, 19.456], [7.732, 0.693, 19.769], [2.531, 7.586, 19.839], [1.309, 0.27, 18.15], [4.218, 2.243, 16.412], [6.36, 5.953, 20.277], [2.231, 5.899, 23.919], [0.862, 2.399, 22.438], [9.924, 9.399, 23.97], [4.997, 0.65, 22.152], [1.075, 4.287, 18.249], [5.008, 2.383, 18.372], [9.102, 0.438, 18.094], [10.246, 7.649, 22.155], [4.993, 9.324, 18.4], [4.998, 7.648, 22.156], [1.094, 5.899, 20.302], [10.247, 4.15, 22.154], [10.336, 9.36, 18.7], [2.231, 2.399, 23.911], [1.828, 5.653, 15.819], [8.778, 4.147, 23.547], [6.115, 2.399, 22.448], [7.603, 4.096, 19.88], [9.924, 5.898, 23.969], [7.751, 7.719, 19.868], [3.625, 9.332, 20.013], [4.997, 4.148, 22.155], [2.273, 0.646, 21.956], [8.928, 9.427, 20.15], [0.863, 5.9, 22.444], [2.232, 9.402, 23.916], [3.525, 4.146, 23.544], [7.482, 2.401, 23.926], [7.525, 4.144, 21.963], [2.624, 8.703, 14.421], [2.429, 4.174, 19.842], [10.376, 6.02, 18.453], [7.525, 0.654, 21.963], [3.655, 2.479, 19.91], [7.524, 7.648, 21.962], [4.672, 9.398, 23.967], [3.525, 0.647, 23.541], [6.385, 2.336, 20.308], [6.112, 5.897, 22.445], [3.636, 5.829, 20.074], [3.526, 7.647, 23.545], [7.482, 9.402, 23.916], [6.414, 9.437, 20.241], [2.275, 4.15, 21.957], [1.101, 9.419, 20.332], [8.777, 7.648, 23.546], [9.926, 2.397, 23.967], [10.246, 0.648, 22.152], [6.459, 7.696, 18.338], [9.038, 7.805, 18.122], [4.673, 2.396, 23.97], [3.744, 4.271, 18.094], [1.084, 7.683, 18.358], [2.509, 0.608, 19.867], [7.482, 5.9, 23.918], [6.403, 0.709, 18.21], [1.14, 2.302, 20.176], [2.275, 7.648, 21.961], [0.862, 9.399, 22.442], [8.778, 0.648, 23.546], [10.275, 5.554, 14.862], [4.0, 4.439, 15.034], [8.972, 8.767, 14.005], [0.296, 7.507, 14.122], [9.44, 10.44, 15.128], [3.879, 6.768, 15.058], [6.318, 4.079, 18.342], [5.691, 6.226, 16.446], [7.698, 0.42, 16.175], [6.713, 1.982, 15.101], [0.116, 2.194, 18.105], [9.246, 5.48, 16.897], [8.366, 6.675, 14.681], [2.926, 0.394, 16.269], [4.512, 9.472, 16.506], [5.13, 5.924, 18.526], [7.372, 8.812, 15.748], [5.254, 2.972, 14.309], [3.846, 0.619, 18.329], [3.869, 7.53, 18.252], [10.375, 4.097, 13.322]]}, "structure_after_r2SCAN": {"cell_angstrom": [10.5, 10.5, 29.0], "elements": "Si O O O O O O O O O Si O Si O O Si Si Si O O O O Si O O O O O Si O O Si O O O Si Si O O O O O O O O Si O Si O O Si Si Si O Si Si Si Si O O Si O O Si O O O Si O O Si O O O Hf Hf Hf O O Hf Hf O O O O Hf O O O Hf O O Hf O O O Hf O O Hf Hf Hf O Hf O O O O Hf O Hf O O O Hf Hf O O O O Hf O Hf O Hf O O O O Hf O O O O O O O Hf O O O O Hf Hf Sm O Sm O O Sm O O Sm O Sm O O Sm O Zr O Zr O O O", "tags": "101111111000101100001001001001001111110001001000101111111000110011000111211211111111222211121212121221211221222221112122212122121222112111211222111111111111111111111", "positions_angstrom": [[9.629, 4.116, 11.789], [1.604, 3.578, 8.44], [8.845, 1.572, 9.614], [-0.03, 3.643, 10.479], [6.746, 6.244, 11.708], [8.134, 9.58, 9.472], [7.457, 0.478, 11.606], [4.871, 5.077, 10.637], [5.658, 9.393, 10.41], [5.848, 6.997, 8.803], [1.526, 3.075, 6.907], [8.261, 9.441, 5.176], [8.585, 1.634, 11.217], [1.726, 1.472, 6.841], [9.287, 5.755, 11.747], [1.389, 8.248, 13.249], [8.939, 3.014, 5.822], [4.393, 4.19, 6.849], [9.164, 0.213, 7.299], [5.529, 4.785, 5.79], [4.278, 1.102, 10.329], [5.599, 0.946, 6.004], [9.341, 0.075, 5.681], [0.395, 9.362, 12.536], [7.541, 5.536, 7.36], [2.897, 3.779, 6.243], [4.109, 1.848, 12.882], [0.413, 10.182, 5.419], [8.28, 0.438, 8.619], [2.076, 7.388, 12.072], [4.138, 5.215, 8.082], [7.196, 8.347, 5.808], [1.782, 5.366, 10.419], [7.989, 8.353, 11.653], [0.518, 10.323, 10.017], [0.63, 0.178, 11.602], [1.49, 9.27, 9.254], [5.865, 4.128, 12.94], [1.435, 9.415, 7.659], [3.192, 10.084, 5.771], [8.231, 4.339, 5.118], [9.926, 1.154, 11.988], [5.116, 2.912, 7.544], [6.744, 0.899, 8.334], [8.355, 6.745, 9.571], [7.1, 5.345, 5.8], [7.702, 2.66, 6.845], [7.386, 6.855, 8.304], [2.95, 9.519, 9.896], [7.171, 6.848, 5.12], [1.503, 3.848, 10.027], [4.644, 6.047, 9.363], [3.305, 1.689, 11.508], [8.288, 3.156, 11.66], [4.412, 10.147, 9.628], [8.123, 6.719, 11.165], [7.222, 9.572, 10.799], [1.708, 10.411, 6.403], [7.702, 8.119, 7.337], [9.097, 1.572, 5.03], [5.412, 5.453, 12.168], [4.525, 6.424, 13.073], [4.488, 10.1, 8.0], [6.295, 1.896, 7.142], [1.043, 7.778, 9.679], [2.09, 0.699, 11.962], [5.653, 8.899, 5.826], [4.717, 10.113, 6.391], [10.487, 3.394, 6.333], [2.565, 2.967, 10.852], [2.116, 6.906, 10.536], [3.544, 7.113, 9.826], [4.32, 5.519, 23.747], [8.518, 5.423, 19.546], [2.465, 3.665, 16.182], [5.759, 9.022, 22.22], [7.366, 6.69, 16.274], [1.288, 2.079, 16.008], [8.484, 2.232, 19.266], [7.408, 0.324, 19.596], [2.211, 7.2, 19.614], [0.98, -0.09, 17.89], [4.067, 1.961, 16.195], [6.026, 5.581, 20.07], [1.878, 5.521, 23.695], [0.508, 2.021, 22.215], [9.571, 9.021, 23.746], [4.644, 0.272, 21.929], [0.789, 3.951, 18.032], [4.701, 2.016, 18.204], [8.734, 0.065, 17.989], [9.893, 7.271, 21.932], [4.675, 8.954, 18.232], [4.645, 7.27, 21.933], [0.756, 5.525, 20.091], [9.894, 3.772, 21.931], [10.012, 9.009, 18.473], [1.878, 2.021, 23.688], [1.684, 5.462, 15.798], [8.425, 3.77, 23.324], [5.762, 2.021, 22.225], [7.293, 3.727, 19.671], [9.571, 5.52, 23.746], [7.441, 7.351, 19.67], [3.274, 8.952, 19.782], [4.644, 3.77, 21.932], [1.92, 0.269, 21.733], [8.607, 9.022, 19.956], [0.51, 5.522, 22.22], [1.878, 9.025, 23.693], [3.172, 3.768, 23.321], [7.129, 2.024, 23.702], [7.172, 3.766, 21.74], [2.444, 8.801, 14.312], [2.101, 3.789, 19.629], [10.074, 5.649, 18.271], [7.172, 0.276, 21.74], [3.319, 2.094, 19.715], [7.171, 7.271, 21.739], [4.319, 9.02, 23.744], [3.172, 0.269, 23.318], [6.039, 1.975, 20.096], [5.759, 5.52, 22.222], [3.306, 5.46, 19.871], [3.173, 7.269, 23.322], [7.129, 9.024, 23.693], [6.069, 9.072, 20.038], [1.922, 3.772, 21.734], [0.755, 9.075, 20.102], [8.424, 7.27, 23.322], [9.573, 2.019, 23.744], [9.893, 0.27, 21.928], [6.156, 7.353, 18.152], [8.726, 7.437, 17.888], [4.32, 2.018, 23.747], [3.467, 3.891, 17.932], [0.759, 7.32, 18.152], [2.157, 0.254, 19.623], [7.129, 5.522, 23.695], [6.068, 0.338, 18.05], [0.805, 1.931, 19.926], [1.922, 7.27, 21.738], [0.509, 9.021, 22.219], [8.425, 0.27, 23.323], [10.176, 5.322, 14.712], [3.792, 4.262, 14.871], [8.863, 8.614, 13.95], [0.277, 7.38, 14.025], [9.335, 10.204, 15.31], [3.725, 6.733, 15.086], [6.019, 3.706, 18.138], [5.531, 5.841, 16.303], [7.324, 0.144, 16.062], [6.68, 1.93, 14.997], [-0.244, 1.85, 17.722], [8.971, 5.076, 16.718], [8.274, 6.478, 14.547], [2.644, 0.071, 15.918], [4.289, 9.013, 16.3], [4.85, 5.544, 18.342], [7.086, 8.498, 15.535], [5.149, 2.858, 14.257], [3.533, 0.254, 18.096], [3.564, 7.136, 18.02], [10.407, 3.864, 13.14]]}, "notes_on_the_results": {"known_limit": "Where our DFT code holds a lanthanide's 4f shell in the core, it uses pslibrary's PAW files with an added f projector. That projector was set by agreement with VASP, so a repeat in VASP isn't wholly independent. "}, "run_times": ["melt and quench of 2 cells with the learned potential PET-MAD, 64 runs (165 atoms): 2,221 to 6,675 s each on 4 vCPUs (AMD EPYC, Intel Xeon).", "r²SCAN relaxation in our DFT code, 128 runs (165 atoms): 161 to 1,222 s each on 16 vCPUs (AMD EPYC, Intel Xeon).", "HSE06 single point in our DFT code, 4 runs (165 atoms): 526 to 1,057 s each on 16 vCPUs (AMD EPYC, Intel Xeon)."]}